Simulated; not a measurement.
{"formula": "Ti11Rh9Pt4", "space_group": "Cmmm", "property": "orbital make-up of the electronic states", "method": {"name": "r²SCAN, with Löwdin's projections of the states", "program": "our DFT code", "known_error": "In our tests on 61 crystals, our DFT code and VASP agreed within 0.05 eV on a centre and 1 point on a share nine times in ten, but another choice of orbitals often changes a share by 10 to 60% of itself, and typically moves a centre by 0.1 eV, or by 0.3 for an early metal's d and 0.7 for a metal's p."}, "notes": ["Our DFT code projects the states on free atoms' orbitals, made orthogonal by Löwdin's method, and our own script averages over energy, so counts and shares are approximate.", "A shell's centre is the mean energy of the middle 80% of its filled states, over all its element's atoms, and its marks are the means around their 10% and 90% points. Its count includes its share of the bonds, so a formally empty shell has one too.", "Energies are from the Fermi level, and states are counted down to −12 eV, or −17 for Ti 3d. A shell may have gaps between its marks, so its centre is a mean and needn't be a level. Weight in a distant band can pull a mark far out, and the centre too.", "Densities of states are of both spins, and are converged to about 5%, except beside narrow peaks and in dips. Those at the Fermi level are averaged over about 0.1 eV, so beside a steep edge they take in its tail.", "The rest of the states lies in shells that aren't named, such as most elements' outer s, or in no orbital, as between the atoms. Most metals' empty p shells aren't projected on, so their neighbours' counts and shares take in part of that weight.", "These states are calculated without spin–orbit coupling, which would split Pt 5d.", "The remaining notes are on the crystal's structure and ground state.", "r²SCAN can give a metal moments that are too large, or that the real one lacks, and can choose the wrong order."], "caution": "The crystal's structure or ground state is in some doubt; see the notes after the results.", "values": {"filled_shells": {"Ti 3d": {"electrons_per_atom": 2.8, "centre_eV": -2.37, "lower_mark_eV": -4.9, "upper_mark_eV": -0.3}, "Rh 4d": {"electrons_per_atom": 8.3, "centre_eV": -3.11, "lower_mark_eV": -4.7, "upper_mark_eV": -1.4}, "Pt 5d": {"electrons_per_atom": 8.9, "centre_eV": -4.12, "lower_mark_eV": -5.6, "upper_mark_eV": -1.9}}, "states_at_the_fermi_level_per_eV_per_atom": 0.51, "mean_states_per_eV_per_atom_in_ranges_from_the_fermi_level": {"−1.5 to 0 eV": 0.68, "−0.3 to 0 eV": 0.74, "0 to 0.3 eV": 0.46, "0 to 1.5 eV": 1.09}, "shares_at_the_fermi_level_percent": {"Ti 3d": 60, "Rh 4d": 16, "Pt 5d": 6, "the rest": 18}, "states_at_the_fermi_level_per_eV_per_atom_of_its_element": {"Ti 3d": 0.66, "Rh 4d": 0.22, "Pt 5d": 0.18}}, "structure": {"cell": {"a": 13.369, "b": 18.21, "c": 2.951}, "sites": [["Ti", "2a", 0, 0, 0], ["Ti", "4g", 0.1986, 0, 0], ["Ti", "4i", 0, 0.1918, 0], ["Ti", "4i", 0, 0.3779, 0], ["Ti", "8p", 0.2378, 0.1793, 0], ["Rh", "2c", 0.5, 0, 0.5], ["Rh", "8q", 0.1089, 0.1041, 0.5], ["Rh", "8q", 0.1084, 0.2755, 0.5], ["Pt", "8q", 0.1707, 0.4231, 0.5]], "relaxed_in": "r²SCAN", "starting_structure": "a calculated one from the Alexandria database"}, "ground_state": {"method": "r²SCAN", "program": "our DFT code", "energy_above_hull_meV_per_atom": 54, "magnetic_order": "ferrimagnetic", "kind_of_order_is_decided_in_this_method": false}, "notes_on_the_results": {"notes": ["Within 1.5 eV of the Fermi level the density of states, per eV and atom and averaged over about 0.1 eV, is highest (1.65) at +1.25 eV. Within 1.5 eV of the Fermi level it is lowest (0.44) at +0.10 eV.", "The remaining notes are on the crystal's structure and ground state.", "The magnetic order is undecided, since the lowest states are too close to rank with confidence."]}, "run_times": {"this_property": ["Our DFT code, r²SCAN single point with density of states (24 atoms, 192 k-points, 792-point k-mesh for the density of states, spin-polarised): 6.9 min on 16 vCPUs (Intel Xeon)."]}}